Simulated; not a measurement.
{"material": "amorphous Be₀.₉Ba₀.₁O₁ on 4H-SiC", "family": "amorphous insulators on GaN and silicon carbide", "design": {"channel": "4H-SiC", "host": "Be", "guest": "Ba", "share": 0.1, "nitrogen": 0}, "what": "one cell of amorphous Be₀.₉Ba₀.₁O₁", "formula": "Ba7Be64O71", "method": "Quenched from the melt with the learned potential PET-MAD, which also gave the vibrations, and relaxed with its cell in r²SCAN (our DFT code). The gap with vibrations is from one snapshot, so its difference from the gap at rest is noisy. A gap is at Γ. It passes over one filled level for every 20 anions, and up to as many empty ones that are spread over fewer than ten atoms. The optical permittivity is from r²SCAN in VASP.", "check_against_measurements": {"summary": "Barriers for holes were compared with 18 photoemission values from three groups, mostly of simple oxides on GaN. A change of insulator within one group's values was 0.63 eV off, against 1.03 eV for predicting no change, but among the metal oxides alone it was hardly better than predicting no change. Barriers for electrons failed the same check (1.6 eV off, no better than no change), and oxynitrides, the interface's own dipole and the other properties are unchecked.", "properties": {"barrier for holes": {"bar": "missed, with an error in a change of 0.63 eV, where 0.5 was allowed and predicting no change gives 1.03", "least_change_taken_as_resolved": "0.65 eV"}}, "failed": {"barrier for electrons": "an error in a change of 1.63 eV, against a bar of 0.50 and 1.60 for predicting no change"}}, "known_limit": "Against 12 measured cases on GaN and SiC, ten of this method's conduction edges were within about 0.8 eV, as often high as low. MgO's was about 3 eV too low, and that of an oxide of Al and Ti 1.5 eV too high. So a change in the barrier for electrons between insulators was no better than predicting none.", "caveats": ["By our own rule, a cell is partly crystallised if its cations' strongest Bragg peak is over half a perfect crystal's. Glassy ones have 0.15 to 0.4 of it, and some lie between.", "The hybrid's gaps of these glasses can miss those of real films by about 2 eV either way. Silica's is 9.9 eV against a measured 8.9 (Afanas'ev and Stesmans, 2000), and MgO's barriers on GaN are 2.3 eV for holes and 0.1 for electrons, against a measured 1.2 and 2.8 (Supardan and colleagues, 2019)."], "quench_ps": 15.0, "partly_crystallised": false, "density_g_cm3": 2.952, "optical_permittivity_zz": 2.7, "gap_ev": {"r2scan": 4.827, "hse06": 5.927, "dielectric_dependent_pbe0": 7.818, "dielectric_dependent_pbe0_with_vibrations": 7.442}, "cations": {"Ba": {"anions_around": 7.143, "median_bond_angstrom": 2.802}, "Be": {"anions_around": 3.469, "median_bond_angstrom": 1.588}}, "largest_force_left_ev_angstrom": 0.054, "structure_from_learned_potential": {"lattice_angstrom": [[11.455, 0.0, 0.0], [0.0, 11.455, 0.0], [0.0, 0.0, 11.455]], "sites_fractional": [["Be", 0.7929, 0.5825, 0.0388], ["O", 0.226, 0.9665, 0.529], ["O", 0.3051, 0.7551, 0.5873], ["O", 0.526, 0.6966, 0.449], ["O", 0.9007, 0.2296, 0.7233], ["Be", 0.8105, 0.6975, 0.6037], ["Be", 0.21, 0.7422, 0.6815], ["Be", 0.4849, 0.4569, 0.2474], ["Be", 0.8668, 0.754, 0.0864], ["O", 0.0612, 0.0557, 0.7725], ["Be", 0.7664, 0.2131, 0.7397], ["O", 0.8849, 0.4317, 0.8287], ["O", 0.6752, 0.2051, 0.8429], ["Be", 0.0193, 0.2531, 0.9807], ["O", 0.5973, 0.6621, 0.8394], ["O", 0.3068, 0.3079, 0.7896], ["O", 0.4531, 0.58, 0.2721], ["O", 0.001, 0.7573, 0.0369], ["Ba", 0.9061, 0.685, 0.3522], ["Be", 0.1963, 0.7669, 0.2877], ["O", 0.4171, 0.7109, 0.0857], ["Ba", 0.2174, 0.1646, 0.617], ["Be", 0.8925, 0.5701, 0.8244], ["Be", 0.2708, 0.9441, 0.182], ["Be", 0.407, 0.6858, 0.2113], ["Be", 0.1089, 0.0846, 0.1174], ["O", 0.6827, 0.2518, 0.104], ["O", 0.0252, 0.6163, 0.8676], ["Be", 0.6568, 0.3845, 0.0893], ["O", 0.8793, 0.2685, 0.9821], ["O", 0.8279, 0.6414, 0.1507], ["Be", 0.5523, 0.2789, 0.8298], ["Be", 0.8256, 0.2351, 0.1004], ["O", 0.4322, 0.2034, 0.1853], ["Be", 0.5919, 0.1295, 0.7185], ["O", 0.0842, 0.4209, 0.7154], ["Be", 0.1263, 0.5028, 0.621], ["O", 0.2687, 0.2097, 0.314], ["O", 0.265, 0.1097, 0.8852], ["Be", 0.123, 0.131, 0.8797], ["O", 0.107, 0.3992, 0.2835], ["O", 0.5527, 0.788, 0.6536], ["O", 0.7438, 0.4573, 0.0195], ["Be", 0.8782, 0.9469, 0.5431], ["Be", 0.415, 0.6448, 0.3897], ["Be", 0.7327, 0.0506, 0.6156], ["O", 0.2086, 0.8283, 0.1544], ["O", 0.9596, 0.8448, 0.818], ["Be", 0.3098, 0.7793, 0.0444], ["Be", 0.2618, 0.0046, 0.9724], ["O", 0.7381, 0.8333, 0.7822], ["Ba", 0.8546, 0.0162, 0.9338], ["Be", 0.1171, 0.9367, 0.4659], ["O", 0.3988, 0.3573, 0.5814], ["O", 0.1073, 0.4921, 0.4912], ["O", 0.0832, 0.268, 0.8541], ["O", 0.7462, 0.6343, 0.503], ["O", 0.9114, 0.2876, 0.2077], ["Be", 0.1583, 0.2738, 0.339], ["O", 0.0523, 0.1227, 0.0054], ["Be", 0.6361, 0.8757, 0.7073], ["O", 0.5637, 0.4852, 0.524], ["Be", 0.6212, 0.1769, 0.9745], ["O", 0.1031, 0.8591, 0.3534], ["Ba", 0.7744, 0.4269, 0.6016], ["O", 0.8332, 0.0969, 0.1401], ["Be", 0.6852, 0.1023, 0.1466], ["Be", 0.954, 0.7361, 0.8998], ["Be", 0.9822, 0.3365, 0.7794], ["Be", 0.5292, 0.6781, 0.7267], ["Be", 0.1365, 0.4497, 0.0175], ["O", 0.1892, 0.6052, 0.687], ["O", 0.8792, 0.8136, 0.5866], ["Be", 0.3205, 0.8789, 0.5444], ["O", 0.1862, 0.842, 0.7605], ["O", 0.8982, 0.4, 0.4135], ["Be", 0.4952, 0.4665, 0.6467], ["Be", 0.8765, 0.2937, 0.3405], ["Be", 0.8638, 0.8639, 0.7216], ["O", 0.8759, 0.9281, 0.303], ["Ba", 0.4258, 0.527, 0.9242], ["Be", 0.8297, 0.3839, 0.9398], ["Be", 0.0939, 0.6479, 0.9982], ["O", 0.7937, 0.8658, 0.0929], ["Be", 0.9507, 0.1019, 0.7143], ["O", 0.3446, 0.8905, 0.9622], ["Be", 0.0803, 0.9171, 0.8122], ["O", 0.002, 0.0132, 0.4828], ["Be", 0.126, 0.5462, 0.8043], ["Be", 0.5093, 0.799, 0.5285], ["Be", 0.3364, 0.622, 0.6003], ["Be", 0.4886, 0.2785, 0.0914], ["Be", 0.9229, 0.1382, 0.2334], ["O", 0.8688, 0.158, 0.3676], ["O", 0.1584, 0.6291, 0.3141], ["O", 0.6818, 0.0294, 0.2667], ["Ba", 0.5473, 0.1036, 0.4324], ["O", 0.4946, 0.2515, 0.9571], ["Be", 0.9876, 0.139, 0.4347], ["O", 0.1187, 0.5547, 0.0983], ["O", 0.0841, 0.3397, 0.0654], ["O", 0.8189, 0.6253, 0.7182], ["O", 0.4465, 0.3712, 0.3467], ["O", 0.4684, 0.1816, 0.7472], ["O", 0.2432, 0.0567, 0.1135], ["Be", 0.7972, 0.9546, 0.1926], ["Ba", 0.5768, 0.8462, 0.9938], ["Be", 0.2036, 0.5613, 0.4249], ["O", 0.6326, 0.057, 0.0285], ["Be", 0.1197, 0.8274, 0.041], ["Be", 0.6152, 0.6069, 0.4884], ["Be", 0.4176, 0.3129, 0.7061], ["O", 0.1958, 0.4715, 0.9001], ["Be", 0.1834, 0.3584, 0.8201], ["Be", 0.7321, 0.6943, 0.8172], ["O", 0.3627, 0.9855, 0.2708], ["O", 0.2095, 0.7204, 0.966], ["O", 0.333, 0.5592, 0.4708], ["Be", 0.2333, 0.8359, 0.8871], ["O", 0.3447, 0.7594, 0.3178], ["Be", 0.1328, 0.5318, 0.2266], ["O", 0.8573, 0.0107, 0.6782], ["O", 0.8232, 0.6624, 0.9275], ["O", 0.0722, 0.2483, 0.4403], ["O", 0.0441, 0.0717, 0.2382], ["Be", 0.0275, 0.3501, 0.1809], ["O", 0.5274, 0.41, 0.1258], ["O", 0.1367, 0.9272, 0.9492], ["O", 0.4398, 0.9051, 0.477], ["Be", 0.3808, 0.2758, 0.2861], ["Be", 0.3283, 0.1146, 0.2146], ["O", 0.6184, 0.0037, 0.6854], ["Be", 0.0333, 0.3948, 0.4249], ["Be", 0.3881, 0.8844, 0.3522], ["O", 0.6911, 0.189, 0.6295], ["O", 0.7545, 0.9985, 0.4909], ["O", 0.5325, 0.3911, 0.7577], ["O", 0.4358, 0.5871, 0.6871], ["Be", 0.3621, 0.1954, 0.8517], ["Be", 0.009, 0.9542, 0.3091], ["Be", 0.7881, 0.0249, 0.3635], ["Be", 0.4361, 0.4305, 0.4734]]}, "structure_after_r2scan": {"lattice_angstrom": [[11.175, -0.045, -0.0], [-0.045, 11.492, 0.067], [-0.0, 0.067, 11.713]], "sites_fractional": [["Be", 0.7836, 0.5843, 0.0382], ["O", 0.2395, 0.9744, 0.5239], ["O", 0.3099, 0.7634, 0.5974], ["O", 0.5275, 0.6822, 0.4373], ["O", 0.9, 0.2316, 0.7229], ["Be", 0.807, 0.6996, 0.6076], ["Be", 0.2102, 0.7486, 0.6868], ["Be", 0.4817, 0.4496, 0.2463], ["Be", 0.8617, 0.7558, 0.0888], ["O", 0.0576, 0.0587, 0.7787], ["Be", 0.7627, 0.2093, 0.7385], ["O", 0.8775, 0.4323, 0.8309], ["O", 0.6816, 0.2088, 0.8465], ["Be", 0.0259, 0.2584, 0.9862], ["O", 0.5841, 0.6676, 0.8357], ["O", 0.3074, 0.3131, 0.789], ["O", 0.4305, 0.5656, 0.2705], ["O", 0.9956, 0.7562, 0.0365], ["Ba", 0.8959, 0.6915, 0.3492], ["Be", 0.1928, 0.7678, 0.2874], ["O", 0.4179, 0.7066, 0.0873], ["Ba", 0.2127, 0.1621, 0.6255], ["Be", 0.883, 0.5714, 0.8275], ["Be", 0.2728, 0.9409, 0.1777], ["Be", 0.4003, 0.6772, 0.2094], ["Be", 0.1146, 0.0852, 0.1139], ["O", 0.6946, 0.2601, 0.1384], ["O", 0.018, 0.618, 0.8713], ["Be", 0.6595, 0.3835, 0.1023], ["O", 0.8834, 0.277, 0.9922], ["O", 0.8169, 0.643, 0.1483], ["Be", 0.5591, 0.28, 0.8245], ["Be", 0.8339, 0.24, 0.1101], ["O", 0.4385, 0.1976, 0.1822], ["Be", 0.5757, 0.1229, 0.6966], ["O", 0.0809, 0.424, 0.7176], ["Be", 0.1176, 0.5101, 0.6237], ["O", 0.2726, 0.2067, 0.31], ["O", 0.266, 0.1112, 0.8859], ["Be", 0.1222, 0.1352, 0.882], ["O", 0.1183, 0.4028, 0.2862], ["O", 0.5668, 0.7748, 0.6362], ["O", 0.737, 0.4577, 0.0201], ["Be", 0.8809, 0.9505, 0.5492], ["Be", 0.4051, 0.6357, 0.3866], ["Be", 0.7275, 0.0501, 0.6109], ["O", 0.2025, 0.8287, 0.1545], ["O", 0.9531, 0.848, 0.8225], ["Be", 0.312, 0.7761, 0.0422], ["Be", 0.2635, 0.0054, 0.9722], ["O", 0.7266, 0.8405, 0.7868], ["Ba", 0.8563, 0.0236, 0.9394], ["Be", 0.1232, 0.9447, 0.4665], ["O", 0.4025, 0.3432, 0.5769], ["O", 0.0891, 0.4996, 0.4964], ["O", 0.082, 0.2728, 0.8583], ["O", 0.7514, 0.6311, 0.5062], ["O", 0.9299, 0.2831, 0.2102], ["Be", 0.1675, 0.2789, 0.3452], ["O", 0.0551, 0.1262, 0.0062], ["Be", 0.6287, 0.873, 0.7], ["O", 0.5718, 0.4745, 0.5227], ["Be", 0.6115, 0.1665, 0.9572], ["O", 0.1087, 0.8645, 0.3576], ["Ba", 0.7867, 0.426, 0.6035], ["O", 0.8403, 0.098, 0.142], ["Be", 0.6891, 0.1132, 0.1509], ["Be", 0.9458, 0.7377, 0.902], ["Be", 0.979, 0.3388, 0.7835], ["Be", 0.5262, 0.6758, 0.7182], ["Be", 0.1427, 0.4517, 0.0185], ["O", 0.178, 0.614, 0.6893], ["O", 0.8732, 0.8187, 0.5952], ["Be", 0.33, 0.8807, 0.5412], ["O", 0.1865, 0.8467, 0.7661], ["O", 0.8926, 0.3937, 0.4087], ["Be", 0.4973, 0.466, 0.6418], ["Be", 0.8792, 0.2899, 0.3349], ["Be", 0.8558, 0.8686, 0.727], ["O", 0.8814, 0.9278, 0.3027], ["Ba", 0.4336, 0.5216, 0.9228], ["Be", 0.8248, 0.385, 0.9429], ["Be", 0.0893, 0.6475, 0.9992], ["O", 0.7942, 0.8702, 0.0971], ["Be", 0.9466, 0.1034, 0.7168], ["O", 0.3472, 0.8903, 0.964], ["Be", 0.0771, 0.9195, 0.8165], ["O", 0.0078, 0.0199, 0.4989], ["Be", 0.1213, 0.5529, 0.8059], ["Be", 0.5186, 0.7862, 0.5144], ["Be", 0.3335, 0.6285, 0.5945], ["Be", 0.4904, 0.2756, 0.0887], ["Be", 0.9335, 0.1363, 0.2333], ["O", 0.8766, 0.1542, 0.3649], ["O", 0.1428, 0.634, 0.3124], ["O", 0.6855, 0.0296, 0.2663], ["Ba", 0.5447, 0.0931, 0.4169], ["O", 0.4966, 0.2522, 0.9545], ["Be", 0.9913, 0.1411, 0.4413], ["O", 0.1157, 0.5535, 0.0984], ["O", 0.1052, 0.336, 0.0693], ["O", 0.81, 0.6294, 0.7226], ["O", 0.4643, 0.3568, 0.3465], ["O", 0.4669, 0.1817, 0.7498], ["O", 0.2504, 0.0549, 0.1092], ["Be", 0.7988, 0.959, 0.1943], ["Ba", 0.5798, 0.8468, 0.9981], ["Be", 0.1848, 0.5705, 0.4264], ["O", 0.6341, 0.0663, 0.034], ["Be", 0.1163, 0.8274, 0.0415], ["Be", 0.6195, 0.5984, 0.4852], ["Be", 0.4186, 0.3123, 0.7043], ["O", 0.1948, 0.477, 0.8993], ["Be", 0.1822, 0.365, 0.82], ["Be", 0.7229, 0.6997, 0.8176], ["O", 0.3665, 0.9802, 0.2663], ["O", 0.2072, 0.722, 0.9676], ["O", 0.3121, 0.5764, 0.4724], ["Be", 0.2316, 0.8377, 0.8904], ["O", 0.3427, 0.7548, 0.3115], ["Be", 0.1327, 0.535, 0.2265], ["O", 0.8492, 0.0144, 0.6824], ["O", 0.8115, 0.6652, 0.9281], ["O", 0.0779, 0.2524, 0.4437], ["O", 0.0535, 0.0656, 0.2324], ["Be", 0.047, 0.3474, 0.1829], ["O", 0.5222, 0.4069, 0.1256], ["O", 0.134, 0.9283, 0.9517], ["O", 0.4481, 0.8923, 0.4652], ["Be", 0.3894, 0.2687, 0.2822], ["Be", 0.332, 0.1105, 0.2112], ["O", 0.602, 0.9984, 0.6673], ["Be", 0.0292, 0.3956, 0.4281], ["Be", 0.3899, 0.8767, 0.3456], ["O", 0.6849, 0.1867, 0.6307], ["O", 0.7585, 0.0013, 0.4897], ["O", 0.537, 0.3905, 0.751], ["O", 0.4346, 0.5825, 0.6766], ["Be", 0.3617, 0.2, 0.8518], ["Be", 0.0178, 0.9493, 0.2964], ["Be", 0.795, 0.0253, 0.3639], ["Be", 0.4669, 0.3961, 0.4737]]}, "run_times": ["r²SCAN and HSE06 on the channel's crystal in our DFT code (8 atoms): 8 s on 16 vCPUs (Intel Xeon).", "melt, quench and vibrations of the glass with PET-MAD, 6 runs (142 atoms): 3,108 to 4,304 s each on 4 vCPUs (AMD EPYC).", "r²SCAN relaxation of the glass in our DFT code, 6 runs (142 atoms): 207 to 652 s each on 16 vCPUs (Intel Xeon).", "levels of the glass in our DFT code, once with HSE06 and twice with dielectric-dependent PBE0, 6 runs (142 atoms): 235 to 383 s each on 16 vCPUs (Intel Xeon).", "melt and quench of the insulator on the channel with PET-MAD, 10 runs (312 atoms): 708 to 2,829 s each on 16 vCPUs (AMD EPYC, Intel Xeon).", "r²SCAN relaxation of the stack in our DFT code, 10 runs (408 atoms): 236 to 445 s each on 16 vCPUs (Intel Xeon)."]}